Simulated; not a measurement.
{"formula": "K4TlPu3Se8", "space_group": "R-3m", "property": "electric field gradients and quadrupole couplings", "method": {"name": "r²SCAN+rVV10", "program": "dft", "known_error": "In our tests on 74 crystals, none a known magnet or with a U, 83 quadrupole couplings lay typically 10% from the measured ones, but small ones can be far off, and in four salts with nearly degenerate d orbitals Fe's Mössbauer splittings were mostly 1.6 to 3 times too large."}, "notes": ["The gradients are for atoms at rest. Vzz is the tensor's principal value of largest size. A coupling is the size of eQVzz/h, for the isotope's tabulated quadrupole moment Q (Stone, IAEA, INDC(NDS)-0833, 2021). A site's number counts its element's sites in the structure's order.", "Spin–orbit coupling is left out, which can move the gradients at and beside Tl and Pu. In our tests it moved some heavy elements' by next to nothing, and Bi's in Bi₂Se₃ by over half.", "We haven't compared a gradient at Tl with measurement, so the known error doesn't cover it.", "The gradients are those of the magnetic state, whose order, uneven filling of the orbitals or slight distortion can give a site a gradient or an asymmetry that the structure's symmetry forbids. Where it makes a site's atoms differ, the largest is given. An NQR line leaves out the hyperfine field of that order, which would split it.", "The remaining notes are on the crystal's structure and ground state.", "A partly filled 5f shell has several states in r²SCAN, and a calculation can end in one that is up to 0.1 eV per atom above the lowest, with another gap and another ranking of the magnetic orders.", "r²SCAN puts the filled 5f levels of plutonium too high and the empty ones too low, which can close a gap, and then makes its magnetic order unreliable.", "r²SCAN+rVV10 can give a metal moments that are too large, or that the real one lacks, and can choose the wrong order."], "caution": "Some of these results are doubtful; see the notes after them.", "values": {"sites": {"K1": {"Vzz_1e21_V_per_m2": -1.78, "asymmetry": 0.0, "Vzz_axis": "along c", "isotope": "39K", "quadrupole_coupling_size_MHz": 2.59, "highest_NQR_line_MHz": 1.3}, "K2": {"Vzz_1e21_V_per_m2": -1.12, "asymmetry": 0.49, "Vzz_axis": "along c", "isotope": "39K", "quadrupole_coupling_size_MHz": 1.64, "highest_NQR_line_MHz": 0.851}, "Tl": {"Vzz_1e21_V_per_m2": 1.63, "asymmetry": 0.0}, "Pu": {"Vzz_1e21_V_per_m2": null}, "Se1": {"Vzz_1e21_V_per_m2": 1.36, "asymmetry": 0.0}, "Se2": {"Vzz_1e21_V_per_m2": 9.38, "asymmetry": 0.0}}}, "structure": {"cell": {"a": 8.572, "c": 22.571}, "sites": [["K", "3a", 0, 0, 0], ["K", "9e", 0.5, 0, 0], ["Tl", "3b", 0, 0, 0.5], ["Pu", "9d", 0.5, 0, 0.5], ["Se", "6c", 0, 0, 0.2357], ["Se", "18h", 0.1595, 0.8405, 0.0965]], "relaxed_in": "r²SCAN+rVV10", "starting_structure": "a calculated one from the Alexandria database"}, "ground_state": {"method": "r²SCAN+rVV10", "program": "dft", "energy_above_hull_meV_per_atom": 28, "magnetic_order": "ferromagnetic", "kind_of_order_is_decided_in_this_method": false}, "notes_on_the_results": {"notes": ["In 10²¹ V/m², Vzz comes out as −9.56 (asymmetry 0.47) at Pu. That isn't given as a value, since the f shell may be partly filled, and this calculation can't be relied on for which of its orbitals are filled.", "At Tl, Se1 and Se2, a coarser mesh of k-points may change the gradient by up to a quarter, or by 0.04 × 10²¹ V/m² where it is small.", "The remaining notes are on the crystal's structure and ground state.", "The ground state's moments on plutonium are the spins alone, without the orbital moments that spin–orbit coupling brings. The real moments on plutonium, and their order, may be quite different, or they may vanish.", "The magnetic order is undecided, since the lowest states are too close to rank with confidence."]}, "run_times": {"this_property": ["r²SCAN+rVV10 single point with electric field gradients, 2 runs (16 atoms, spin-polarised): 3.7 min (6×6×6 k-mesh) and 4.8 min (432 k-points) on 16 vCPUs (Intel Xeon)."]}}